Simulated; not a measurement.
{"formula": "Cr5B3", "space_group": "I4/mcm", "property": "relaxed structure and ground state", "method": {"name": "r²SCAN", "program": "dft", "in_general": "The crystal is relaxed with density functional theory in a plane-wave PAW code, using r²SCAN, a meta-GGA functional, with spin. DFT starts from a learned potential's guess (PET-MAD or PET-OMat) where that lies near the starting structure, and from the starting structure too where the guess goes far. A few collinear magnetic orders are tried wherever a moment survives, and the relaxation keeps the starting symmetry unless such an order lowers it. All this is at 0 K, for perfectly ordered crystals, without zero-point energy, spin–orbit coupling, a Hubbard U or long-range dispersion forces.", "caveats": ["r²SCAN puts the magnetic metals Cr, Fe and Co too low in energy beside many of their compounds, so one that has been made can seem unstable, most of all where that element is among its competing phases. In our tests, the formation energies of CoSb, Co₂P, Zr₂Co, HfCo₂, FeGe, FeSi and Cr₃Si lay about 0.1 to 0.2 eV per atom above measured ones, but those of Pt's alloys with Cr or Fe (CrPt₃, FePt, FePt₃ and Fe₃Pt) lay about as far below."]}, "notes": ["r²SCAN puts the magnetic metals Cr, Fe and Co too low in energy beside many of their compounds, so one that has been made can seem unstable, most of all where that element is among its competing phases. In our tests, the formation energies of CoSb, Co₂P, Zr₂Co, HfCo₂, FeGe, FeSi and Cr₃Si lay about 0.1 to 0.2 eV per atom above measured ones, but those of Pt's alloys with Cr or Fe (CrPt₃, FePt, FePt₃ and Fe₃Pt) lay about as far below."], "structure": {"cell": {"a": 5.41, "c": 9.862}, "sites": [["Cr", "4c", 0, 0, 0], ["Cr", "16l", 0.1714, 0.6714, 0.1459], ["B", "4a", 0, 0, 0.25], ["B", "8h", 0.3819, 0.8819, 0]], "relaxed_in": "r²SCAN", "starting_structure": "a calculated one from the Materials Project", "before_relaxation": {"space_group": "I4/mcm", "cell": {"a": 5.41, "c": 9.864}, "sites": [["Cr", "4c", 0, 0, 0], ["Cr", "16l", 0.1711, 0.6711, 0.146], ["B", "4a", 0, 0, 0.25], ["B", "8h", 0.3819, 0.8819, 0]]}}, "values": {"volume_Å3_per_atom": 9.02, "density_g_per_cm3": 6.73, "formation_energy_eV_per_atom": -0.279, "cohesive_energy_eV_per_atom": 4.78, "band_gap_eV": 0.0, "magnetic_order": "none"}, "notes_on_the_results": {"notes": ["Relaxed Cr₅B₃: space group I4/mcm, 16 atoms in the primitive cell, 9.02 Å³ per atom, 6.73 g/cm³", "Neighbours: Cr1 has 6 B (4 at 2.16 and 2 at 2.47 Å) and 8 Cr at 2.47 Å [CrB₆ octahedron, uneven bonds]. Cr2 has 5 B (2 at 2.15, 1 at 2.16 and 2 at 2.25 Å) and 11 Cr at 2.38 to 2.88 Å. B1 has 10 Cr (8 at 2.25 and 2 at 2.47 Å). B2 has 1 B at 1.81 Å and 8 Cr (4 at 2.15 and 4 at 2.16 Å).", "Formation energy: −0.279 eV per atom, from antiferromagnetic bcc Cr (space group Im-3m) and α-rhombohedral B (space group R-3m).", "Cohesive energy: 4.78 eV per atom, from free atoms. The elements' own are Cr 3.49, B 6.19.", "Magnetism: no moments. No lower state came from starting with parallel or opposed spins. The first, coarse run had moments, which died in the relaxation.", "Band gap (r²SCAN): none, so it is a metal. The density of states at the Fermi level, averaged over about 0.1 eV, is 0.70 per eV per atom."]}, "run_times": {"this_calculation": ["The learned potential PET-OMat, first guess at the structure, which DFT may not use (16 atoms): 9 s on 4 vCPUs (AMD EPYC).", "r²SCAN single point, 19 runs: from 7 s (16 atoms, 245 k-points, light settings) to 1.7 min (32 atoms, 128 k-points, spin-polarised, light settings) on 4 vCPUs, summing to 9.3 min.", "r²SCAN single point, 6 runs (spin-polarised, light settings): from 11 s to 55 s (both of those: 32 atoms, 128 k-points) on 16 vCPUs, summing to 2.4 min.", "r²SCAN single point (16 atoms, 245 k-points, spin-polarised, light settings): 3 s on one H100 GPU.", "r²SCAN relaxation, 3 runs (16 atoms, 245 k-points, spin-polarised): from 36 s (6 steps) to 62 s (9 steps) on 16 vCPUs (AMD EPYC), summing to 2.6 min.", "r²SCAN relaxation, 3 runs (16 atoms, 245 k-points, spin-polarised): from 27 s (6 steps) to 95 s (8 steps) on 4 vCPUs, summing to 3.2 min.", "r²SCAN single point, 2 runs (16 atoms, 200 k-points, spin-polarised, light settings): 40 to 83 s each on 4 vCPUs (AMD EPYC).", "r²SCAN single point (16 atoms, 200 k-points, spin-polarised, light settings): 39 s on 16 vCPUs (Intel Xeon 6975P-C).", "r²SCAN single point with band energies (16 atoms, 300 k-points, bands at 153 k-points): 19 s on 4 vCPUs (AMD EPYC).", "Together these used 2.5 vCPU-hours and 3 s of an H100."]}}